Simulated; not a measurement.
{"formula": "Rh2PdPt", "space_group": "P4mm", "property": "electric field gradients and quadrupole couplings", "method": {"name": "r²SCAN", "program": "our DFT code", "known_error": "These runs use's own PAW data, which differ from the ground state's."}, "notes": ["The gradients are for atoms at rest. Vzz is the tensor's principal value of largest size. A coupling is the size of eQVzz/h, for the isotope's tabulated quadrupole moment Q (Stone, IAEA, INDC(NDS)-0833, 2021). A site's number counts its element's sites in the structure's order.", "Spin–orbit coupling is left out, which can move the gradients at and beside Pt. In our tests it moved some heavy elements' by next to nothing, and Bi's in Bi₂Se₃ by over half.", "We haven't compared a gradient at Pt with measurement, so the known error doesn't cover it."], "caution": "Some of these results are doubtful; see the notes after them.", "structure": {"cell": {"a": 2.728, "c": 7.745}, "sites": [["Rh", "1a", 0, 0, 0], ["Rh", "1b", 0.5, 0.5, 0.2314], ["Pd", "1a", 0, 0, 0.484], ["Pt", "1b", 0.5, 0.5, 0.7485]], "relaxed_in": "r²SCAN", "starting_structure": "a calculated one from the Alexandria database"}, "values": {"sites": {"Rh1": {"Vzz_1e21_V_per_m2": -0.86, "asymmetry": 0.0}, "Rh2": {"Vzz_1e21_V_per_m2": -0.92, "asymmetry": 0.0}, "Pd": {"Vzz_1e21_V_per_m2": 1.43, "asymmetry": 0.0, "isotope": "105Pd", "quadrupole_coupling_size_MHz": 22.9, "highest_NQR_line_MHz": 6.87}, "Pt": {"Vzz_1e21_V_per_m2": 1.75, "asymmetry": 0.0, "Vzz_axis": "along c"}}}, "ground_state": {"method": "r²SCAN", "program": "our DFT code", "energy_above_hull_meV_per_atom": 25, "magnetic_order": "none", "kind_of_order_is_decided_in_this_method": false}, "notes_on_the_results": {"notes": ["By Löwdin's projections in our DFT code, Pt's d orbitals hold 8.92 electrons, and dxy + dx²−y² − (dxz + dyz)/2 − dz² is −0.04, with z along the axis of Vzz. These counts move charge from anions to cations, so they compare only between sites with like neighbours, and to about 0.03 electron. A positive imbalance makes Vzz more positive, but uneven p orbitals, which aren't counted, often outweigh it.", "The gradient at Pd and Pt is what is left of large parts that cancel. In our repeats of gradients over 0.3 × 10²¹ V/m² that passed our other checks, our DFT code's and VASP's sizes differed by over a quarter at 3 of 36 sites of Pd.", "At Rh1, Rh2 and Pd, a coarser mesh of k-points may change the gradient by up to a quarter, or by 0.04 × 10²¹ V/m² where it is small."]}, "run_times": {"this_property": ["Our DFT code, r²SCAN single point with electric field gradients (4 atoms, 16,820 k-points): 56 s on 4 vCPUs (Intel Xeon).", "Our DFT code, r²SCAN single point with electric field gradients on a coarser k-mesh as a check (4 atoms, 6,776 k-points): 56 s on 4 vCPUs (Intel Xeon).", "Our DFT code, r²SCAN single point (4 atoms, 3,468 k-points): 38 s on 4 vCPUs (AMD EPYC).", "Together these used 10 vCPU-minutes."]}}